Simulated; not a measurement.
{"formula": "Ca8Ag2Au", "space_group": "C2/m", "property": "orbital make-up of the electronic states", "method": {"name": "r²SCAN, with Löwdin's projections of the states", "program": "our DFT code", "known_error": "In our tests on 61 crystals, our DFT code and VASP agreed within 0.05 eV on a centre and 1 point on a share nine times in ten, but another choice of orbitals often changes a share by 10 to 60% of itself, and typically moves a centre by 0.1 eV, or by 0.3 for an early metal's d and 0.7 for a metal's p."}, "notes": ["Our DFT code projects the states on free atoms' orbitals, made orthogonal by Löwdin's method, and our own script averages over energy, so counts and shares are approximate.", "A shell's centre is the mean energy of the middle 80% of its filled states, over all its element's atoms, and its marks are the means around their 10% and 90% points. Its count includes its share of the bonds, so a formally empty shell has one too.", "Energies are from the Fermi level, and states are counted down to −12 eV. A shell may have gaps between its marks, so its centre is a mean and needn't be a level. Weight in a distant band can pull a mark far out, and the centre too.", "Densities of states are of both spins, and are converged to about 5%, except beside narrow peaks and in dips. Those at the Fermi level are averaged over about 0.1 eV, so beside a steep edge they take in its tail.", "The empty d shell of Ca is projected on for the shares, and not for the counts.", "The d shell of Ca is wide enough to take in part of the neighbours' states, so its weight at the Fermi level can be too high.", "These states are calculated without spin–orbit coupling, which would split Au 5d."], "caution": "Some of these results are doubtful; see the notes after them.", "structure": {"cell": {"a": 19.044, "b": 4.153, "c": 9.627, "beta": 97.54}, "sites": [["Ca", "4i", 0.0979, 0, 0.5556], ["Ca", "4i", 0.1576, 0, 0.9857], ["Ca", "4i", 0.2884, 0, 0.6688], ["Ca", "4i", 0.5065, 0, 0.2113], ["Ag", "4i", 0.318, 0, 0.2465], ["Au", "2a", 0, 0, 0]], "relaxed_in": "r²SCAN", "starting_structure": "a calculated one from the Alexandria database"}, "values": {"filled_shells": {"Ag 4d": {"electrons_per_atom": 9.9, "centre_eV": -5.07, "lower_mark_eV": -5.2, "upper_mark_eV": -5.0}, "Au 5d": {"electrons_per_atom": 9.9, "centre_eV": -4.99, "lower_mark_eV": -5.2, "upper_mark_eV": -4.8}}, "states_at_the_fermi_level_per_eV_per_atom": 0.71, "mean_states_per_eV_per_atom_in_ranges_from_the_fermi_level": {"−1.5 to 0 eV": 0.55, "−0.3 to 0 eV": 0.7, "0 to 0.3 eV": 0.78, "0 to 1.5 eV": 1.08}, "shares_at_the_fermi_level_percent": {"Ca 3d": 60, "Ag 4d": 1, "the rest": 40}, "states_at_the_fermi_level_per_eV_per_atom_of_its_element": {"Ca 3d": 0.58, "Ag 4d": 0.024, "Au 5d": 0.023}}, "ground_state": {"method": "r²SCAN", "program": "our DFT code", "energy_above_hull_meV_per_atom": 55, "magnetic_order": "none"}, "notes_on_the_results": {"notes": ["Within 1.5 eV of the Fermi level the density of states, per eV and atom and averaged over about 0.1 eV, is highest (1.31) at +1.15 eV. Within 1.5 eV of the Fermi level it is lowest (0.42) at −0.95 eV.", "The rest of the states lies in shells that aren't named, such as most elements' outer s, or in no orbital, as between the atoms. At the Fermi level it is so large that the named shells are a poor description. Most metals' empty p shells aren't projected on, so their neighbours' counts and shares take in part of that weight."]}, "run_times": {"this_property": ["Our DFT code, r²SCAN single point with density of states, 2 runs (11 atoms, 324 k-points, 1,792-point k-mesh for the density of states): 86 s to 2.0 min each on 16 vCPUs (AMD EPYC).", "Of these, the runs added for the analysis of the shells (methods run: r²SCAN) used 23 vCPU-minutes.", "Of these, the runs added for the analysis of the Fermi level (methods run: r²SCAN) used 33 vCPU-minutes.", "A calculation may also rest on runs that weren't added for it."]}}